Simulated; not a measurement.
{"material": "amorphous W₅₅Mo₄₅", "nominal_atomic_percent": {"Mo": 45.0, "W": 55.0}, "how_its_cells_were_made": "The learned potential PET-MAD-S 1.6 cooled 6 melts of about 100 atoms (starting temperature 2700 to 3100 K) at 22 to 73 K/ps, with its pressure corrected to DFT's, to 45% of their starting temperature, and then to 300 K in a few ps. VASP, in r²SCAN at one k-point, without spin, then relaxed each glass's atoms and volume at 0 K. So fast a quench leaves more disorder than a real glass has, and the composition may really crystallise or unmix.", "cells": 4, "density": {"method": "The volume that VASP's r²SCAN gave after the learned potential's quench.", "known_error": "Against 31 measured amorphous metals it was 3% high on average, and its root-mean-square error in a change was 9%.", "g_per_cm3": 14.7}, "resistivity": {"method": "Calculated by the Kubo–Greenwood formula, in r²SCAN without spin, by our plane-wave PAW DFT code, at 500 eV on a shifted 3×3×3 mesh. The formula's delta function is broadened to a half-width of 0.1 eV at 1/e of its height. The cells' conductivities are averaged over the axes and then over the cells. The structure is VASP's relaxed one, with no thermal motion, so the temperature enters only by the Fermi function. Spin–orbit coupling, localisation beyond the cell, and a real sample's impurities, voids and surfaces are left out.", "known_error": "It narrowly missed our bar on 93 measured amorphous metals with under 40% of Mn, Fe and Co. It was about 10% low on average, and the root-mean-square error of the logarithm was 26% (32% among films), against 53% for one constant. By a split made afterwards, the 71 that are based on transition metals give 21% against 28%, with 83% of clearly different pairs in the right order, where our bar is 85%. All ten that measure over 300 µΩ cm came out at 0.4 to 0.7 of that. Only one of the 93 held nitrogen, and none was a boride or phosphide of an early transition metal.", "numerical_tests": "In tests on other cells, a 4×4×4 mesh moved seven resistivities by −2 to +7%. In PBEsol, 200 atoms moved three glasses' by about 1%, and raised a better conductor's by 19%. Our own sum on VASP's matrix elements agreed within 3% in three cells, in r²SCAN and PBEsol.", "cautions": ["Some of these results are doubtful; see the notes after them."], "at_300_k_microohm_cm": 111.0, "its_standard_error_over_the_cells": 3.0, "by_cell_microohm_cm": {"1": 116.0, "2": 103.0, "3": 110.0, "4": 117.0}, "at_other_broadenings_microohm_cm": {"0.05 eV": 110.0, "0.2 eV": 112.0, "0.4 eV": 110.0}, "notes_on_the_results": {"cautions": ["In cells 2 and 3, Bragg reflections are stronger than in most of our glasses, and such partial order can lower the resistivity.", "In cell 1, the program found no broadening at which the conductivity is level at 300 K.", "Among the checked alloys that were calculated at 100 to 200 µΩ cm, one constant did as well as this method (22%), so a small difference from another such alloy may not be real."]}}, "thermal_conductivity": {"method": "The electrons' part is from the same Kubo–Greenwood sums, in r²SCAN without spin, by our plane-wave PAW DFT code. The vibrations' part is by the harmonic theory of Allen and Feldman, in r²SCAN without spin, by our plane-wave PAW DFT code. That relaxed the atoms of cells 1 and 2 again, and found the force constants by perturbation theory, at 500 eV and Γ with the levels smeared by 0.2 eV. They were interpolated to 4×4×4 wavevectors, and the theory's delta function was given a standard deviation of 0.49 meV. The structure is frozen at every temperature. Anharmonicity and the long free paths of sound waves are left out.", "known_error": "It failed our check on 17 totals from laboratories, with a root-mean-square error of the logarithm of 44%, against 42% for a guess from one resistivity for all. Without one paper's three Fe–Sn films, whose values are indirect, those are 27 and 39%. By a split made afterwards, the seven non-magnetic ones, all bulk glasses of Zr or Pd, give 9 and 15%, but are too few to judge by. The electrons' part has the resistivity's error. In five non-magnetic glasses the vibrations' part was 0.4 to 0.8 of what the measured total leaves after the Wiedemann–Franz law. Only room temperature was compared.", "total_at_300_k_w_per_m_k": 7.18, "electrons_part_at_300_k_w_per_m_k": 6.55, "their_lorenz_number_v2_per_k2": 2.43e-08, "vibrations_part_at_300_k_w_per_m_k": 0.63, "total_by_temperature_w_per_m_k": {"100 K": 2.71, "150 K": 3.86, "200 K": 4.97, "250 K": 6.07, "300 K": 7.18, "400 K": 9.43, "500 K": 11.7, "600 K": 14.0}}, "thermopower": {"method": "The same Kubo–Greenwood sums, in r²SCAN without spin, by our plane-wave PAW DFT code.", "known_error": "It isn't converged in the mesh or the broadening, and halving or doubling that flipped its sign in about a third of 270 alloys. In three papers' nine glasses, eight of them based on Ca or Ga, its sign was right, and its root-mean-square error was 4 µV/K, against 6 for guessing zero. It didn't follow their changes with composition.", "at_300_k_microvolt_per_k": 2.0, "its_standard_error_over_the_cells": 0.8, "at_other_broadenings_microvolt_per_k": {"0.05 eV": 2.9, "0.2 eV": 0.7}}, "density_of_states": {"method": "Our sums over the same levels, in r²SCAN without spin, by our plane-wave PAW DFT code, each broadened by exp(−x²/s²) with s = 0.15 eV, and counting both spins.", "known_error": "It wasn't checked against measurements. A measured Sommerfeld coefficient is larger than the bare one, by the electrons' coupling to vibrations and spins.", "at_the_fermi_level_per_ev_and_atom": 0.75, "bare_sommerfeld_coefficient_mj_per_k2_and_mole_of_atoms": 1.8, "by_depth_below_the_fermi_level_per_ev_and_atom": {"0.5 eV": 0.85, "1 eV": 0.97, "1.5 eV": 1.05, "2 eV": 1.17, "2.5 eV": 1.33, "3 eV": 1.39, "3.5 eV": 1.11, "4 eV": 0.74, "4.5 eV": 0.91, "5 eV": 0.9, "5.5 eV": 0.6, "6 eV": 0.22, "6.5 eV": 0.15, "7 eV": 0.09, "7.5 eV": 0.09, "8 eV": 0.04}}, "thermodynamics": {"method": "Our harmonic sums over the modes of cells 1 and 2, in r²SCAN without spin, by our plane-wave PAW DFT code, at constant volume and with no part for electrons or spins.", "known_error": "They weren't checked against measurements. They leave out anharmonicity, expansion, the glass transition and the configurational entropy.", "heat_capacity_j_per_g_k": {"100 K": 0.117, "150 K": 0.143, "200 K": 0.155, "250 K": 0.161, "300 K": 0.164, "400 K": 0.168, "500 K": 0.17, "600 K": 0.171}, "vibrational_entropy_at_300_k_j_per_k_and_mole_of_atoms": 35.8, "zero_point_energy_mev_per_atom": 28.2}, "notes_on_the_results": {"remarks": ["3 of the 6 melts showed Bragg peaks at first, and ended amorphous only when cooled again, faster.", "2 of the 6 melts ended with crystallites or stacked layers, and are left out."]}, "run_times": ["r²SCAN ground state and Kubo–Greenwood sums in our DFT code, 4 runs (100 atoms): 301 to 348 s each on 16 vCPUs (AMD EPYC).", "r²SCAN relaxation, perturbation theory and Allen–Feldman sums in our DFT code, 2 runs (100 atoms): 863 to 941 s each on 16 vCPUs (AMD EPYC)."]}